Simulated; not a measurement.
{"formula": "Y2Ni12P7", "space_group": "P-3", "property": "electric field gradients and quadrupole couplings", "method": {"name": "r²SCAN", "program": "our DFT code", "known_error": "In our tests on 74 crystals, 83 quadrupole couplings of various elements lay typically 10% from the measured ones, and within 25% four times in five, though small ones can be far off."}, "notes": ["The gradients are for atoms at rest. Vzz is the tensor's principal value of largest size. A coupling is the size of eQVzz/h, for the isotope's tabulated quadrupole moment Q (Stone, IAEA, INDC(NDS)-0833, 2021). A site's number counts its element's sites in the structure's order."], "caution": "Some of these results are doubtful; see the notes after them.", "structure": {"cell": {"a": 9, "c": 3.676}, "sites": [["Y", "2d", "1/3", "2/3", 0.2493], ["Ni", "6g", 0.0572, 0.4338, 0.7496], ["Ni", "6g", 0.1143, 0.2548, 0.2552], ["P", "1a", 0, 0, 0], ["P", "6g", 0.1106, 0.7048, 0.7494]], "relaxed_in": "r²SCAN", "starting_structure": "a calculated one from the Alexandria database"}, "values": {"sites": {"Y": {"Vzz_1e21_V_per_m2": -1.47, "asymmetry": 0.0}, "Ni1": {"Vzz_1e21_V_per_m2": 1.79, "asymmetry": 0.69, "Vzz_axis": "at right angles to c", "isotope": "61Ni", "quadrupole_coupling_size_MHz": 7.0, "highest_NQR_line_MHz": 3.76}, "Ni2": {"Vzz_1e21_V_per_m2": 1.49, "asymmetry": 0.77, "Vzz_axis": "at 14° to its shortest bond (to P)", "isotope": "61Ni", "quadrupole_coupling_size_MHz": 5.84, "highest_NQR_line_MHz": 3.2}, "P1": {"Vzz_1e21_V_per_m2": 4.27, "asymmetry": 0.0}, "P2": {"Vzz_1e21_V_per_m2": -1.27, "asymmetry": 0.81}}}, "ground_state": {"method": "r²SCAN", "program": "our DFT code", "energy_above_hull_meV_per_atom": 7, "magnetic_order": "none"}, "notes_on_the_results": {"notes": ["By Löwdin's projections, Ni1's d orbitals hold 8.90 electrons, and dxy + dx²−y² − (dxz + dyz)/2 − dz² is +0.08, with z along the axis of Vzz; Ni2's d orbitals hold 8.90 electrons, and dxy + dx²−y² − (dxz + dyz)/2 − dz² is +0.08, with z along the axis of Vzz. These counts move charge from anions to cations, so they compare only between sites with like neighbours, and to about 0.03 electron. A positive imbalance makes Vzz more positive, but uneven p orbitals, which aren't counted, often outweigh it.", "The gradient at Ni1 and Ni2 is less sure than the known error says. In our repeats of gradients over 0.3 × 10²¹ V/m² that passed our other checks, our DFT code's and VASP's sizes differed by over a quarter at 17 of 48 sites of Ni and 12 of 44 of Ir, against 4% of all others.", "At Y, P1 and P2, a coarser mesh of k-points may change the gradient by up to a quarter, or by 0.04 × 10²¹ V/m² where it is small.", "Where the asymmetry is near 1, Vzz's sign and axis say little.", "The remaining notes are on the crystal's structure and ground state.", "The crystal lies 7 meV per atom above another structure of this formula, one from the Materials Project in space group P-6."]}, "run_times": {"this_property": ["Our DFT code, r²SCAN single point with electric field gradients, 2 runs (21 atoms): 27 s (375 k-points) and 33 s (672 k-points) on 16 vCPUs (Intel Xeon).", "Our DFT code, r²SCAN single point (21 atoms, 375 k-points): 17 s on 16 vCPUs (AMD EPYC).", "Together these used 21 vCPU-minutes."]}}